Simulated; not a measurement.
{"material": "amorphous SiO₂/largely crystalline HfO₂ with an oxide layer of 50% Ra and 50% Zr, at 10.9×10¹⁴ cations/cm²", "family": "thinner and thicker dipole layers between amorphous silica and largely crystalline hafnia", "design": {"dopant": "Ra", "codopant": "Zr", "share": 50, "cations": 12}, "added_cations_1e14_per_cm2": {"Ra": 5.44, "Zr": 5.44}, "method": "Learned potentials made this structure. NEP89 quenched the two films, and PET-MAD relaxed them, and then, with every mass set to 25 u, melted the middle of the stack at 5000 K, held it at 3200 K for 4.5 ps, cooled it to 1400 K in 9 ps and then to 100 K, and relaxed it. r²SCAN at 500 eV (PAW, Γ point, dipole correction) then relaxed it for up to 12 steps, towards 0.12 eV/Å. Atoms tagged 0 stayed where the potentials put them, and those tagged 2 moved as one body. The undoped stacks' and crystalline oxides' values were calculated beforehand in the DFT code, with the same PAW files. A threshold shift is the vacuum step of a blank, which is the same stack with a layer of HfO₂, less this stack's. The blank's layer has as many cations as this one. What HSE06 adds to the blank is taken from a blank with eight. No cell was tested for whether bonds still join the silica to the hafnia.", "check_against_measurements": "At this dose the method failed its check. With La, Al and Y, mean shifts from the blank were 0.37 V off, where predicting no shift gives 0.29, though the three came out in the measured order. From the stack with no layer, which wasn't the check's zero, they were 0.20 V off. The measured values were interpolated or scaled from other doses, and the other elements and quantities are unchecked at this one. No measured shift was compared for Ra. No measured shift was compared for Zr.", "limits": "There is no silicon channel, gate metal or fixed charge, and the layer was put at the interface by hand. The potentials have no explicit long-range electrostatics. PET-MAD's energies favour large dipoles more than r²SCAN's do, so it probably exaggerates differences between layers. The slab's free faces can set its gap. The melt's height is fixed by an assumed volume for each oxide, which the added thickness mostly repeats.", "note": "This is one small glass. Its step scatters from glass to glass by 0.6 to 1.2 V, depending on the layer, so only the mean of many is a prediction. A state's shares are as the DFT code divides it among the atoms, and another division would give other shares.", "zero_of_the_shifts": "The blank only adds HfO₂ to HfO₂, which should shift nothing, yet its vacuum step lies 0.41 ± 0.05 V from that of the stack with no layer, for an unknown cause. So the zero of these shifts is unsure by about that much, and those from the blank were mostly more negative than the measured ones.", "threshold_shift_of_all_cells_V": {"mean": -0.946, "standard_error": 0.072, "cells": 127, "mean_from_the_stack_with_no_layer": -0.534}, "r2SCAN": {"vacuum_step_hafnia_less_silica_eV": 0.071, "slab_gap_eV": 3.166, "highest_filled_state_shares": {"O": 0.95, "Si": 0.0, "Hf": 0.05, "Zr": 0.0, "Ra": 0.0}, "lowest_empty_state_shares": {"O": 0.31, "Si": 0.02, "Hf": 0.0, "Zr": 0.66, "Ra": 0.0}, "threshold_shift_V": -2.002, "largest_force_left_eV_per_angstrom": 0.107, "dopants": {"Ra": {"effective_coordination_number": 6.39, "oxygen_bond_angstrom": 2.854, "share_of_its_oxygens_on_Si": 0.17, "share_of_its_oxygens_on_Hf": 0.78}, "Zr": {"effective_coordination_number": 4.67, "oxygen_bond_angstrom": 2.04, "share_of_its_oxygens_on_Si": 0.41, "share_of_its_oxygens_on_Hf": 0.44}}, "Si_O_Si_bridges": 42, "oxygens_on_one_Si": 12, "O_O_bonds": 0}, "structure_from_the_learned_potentials": {"cell_angstrom": [10.5, 10.5, 31.0], "elements": "O O O Si O Si O Si O O O Si Si O Si O Si O O Si O O O Si Si O O O Si Si O Si O Si O Si O Si O Si O O Si O Si O O O O Si O O O O O O O O O O Si O Si O Si O O O O O Si O O O O O Hf O Hf Hf Hf Hf O O O O Hf O O Hf O O Hf O O Hf O O Hf O O O Hf O O O O Hf O Hf Hf O O O Hf O Hf O Hf O Hf O O Hf O O O O O O O O O O Hf Hf O Hf O Hf O O Hf O O O O Zr O Ra O Ra Ra Zr Zr O Ra Ra Zr O O O O O O O O O O Ra Zr O O Zr", "tags": "000101100101110000010110110111000110101010011011010010101100001101010001111121112211212122222212221121112121221222111212111222212112112122122112111111111111111111111111111111", "positions_angstrom": [[5.747, 2.725, 7.573], [1.735, 3.892, 5.604], [0.318, 4.396, 7.751], [6.442, 2.884, 9.011], [6.294, 5.914, 7.433], [4.852, 2.611, 11.475], [1.838, 3.975, 9.753], [0.259, 4.372, 6.123], [9.318, 0.576, 5.342], [2.326, 5.485, 11.83], [5.131, 6.697, 5.337], [8.52, 8.571, 12.772], [0.611, 4.934, 9.251], [3.059, 8.841, 13.107], [8.843, 1.992, 6.003], [10.344, 5.91, 5.72], [7.461, 5.685, 8.535], [9.013, 8.357, 5.982], [1.593, 8.544, 7.706], [6.164, 7.543, 10.764], [6.5, 4.325, 5.382], [5.578, 8.88, 9.848], [7.809, 2.831, 14.464], [5.953, 2.95, 5.984], [1.466, 8.028, 9.231], [8.817, 1.983, 18.032], [3.918, 0.04, 8.569], [9.966, 4.83, 10.461], [9.83, 4.108, 11.964], [4.162, 8.936, 8.916], [9.634, 3.344, 5.513], [9.035, 6.769, 6.184], [1.346, 0.962, 8.375], [2.12, 3.966, 11.337], [9.713, 4.8, 13.424], [6.416, 5.857, 5.803], [0.388, 8.821, 10.128], [2.049, 9.017, 6.224], [7.075, 1.479, 9.568], [10.226, 0.905, 8.406], [7.061, 6.562, 9.856], [4.352, 7.884, 7.676], [3.193, 3.701, 6.332], [1.1, 6.472, 9.198], [7.414, 2.567, 12.939], [0.735, 9.336, 5.366], [2.962, 8.344, 9.843], [5.007, 6.921, 11.611], [9.304, 1.963, 7.572], [0.023, 10.127, 11.021], [8.743, 6.346, 7.757], [9.842, 10.011, 7.679], [7.99, 8.85, 14.291], [4.4, 3.028, 5.419], [7.164, 8.486, 11.722], [3.531, 5.275, 6.813], [5.288, 3.304, 10.078], [0.736, 9.426, 14.215], [7.236, 1.981, 5.667], [2.794, 10.474, 6.331], [9.833, 9.723, 6.079], [7.792, 6.409, 5.229], [2.002, 10.072, 13.373], [8.499, 3.158, 11.871], [3.943, 6.858, 6.439], [9.925, 0.781, 10.007], [7.516, 4.09, 8.852], [9.187, 9.836, 11.938], [2.828, 7.73, 5.626], [3.059, 2.506, 7.454], [2.815, 0.906, 7.684], [7.312, 0.959, 12.668], [4.238, 5.305, 13.92], [5.61, 4.811, 18.794], [0.288, 2.554, 19.799], [3.376, 5.396, 16.694], [0.482, 5.599, 25.341], [5.619, 8.162, 22.1], [5.118, 5.311, 15.635], [2.306, 1.44, 18.702], [2.233, 8.264, 24.236], [7.481, 5.6, 25.341], [3.718, 2.777, 19.684], [0.673, 0.422, 18.092], [7.482, 6.852, 23.757], [10.269, 3.323, 15.966], [9.231, 8.263, 24.239], [5.686, 3.013, 22.101], [7.479, 4.128, 23.953], [5.728, 3.012, 24.243], [0.48, 9.378, 23.953], [9.23, 4.452, 25.768], [7.482, 0.348, 25.347], [7.479, 1.601, 23.765], [2.378, 0.742, 20.782], [0.481, 0.347, 25.347], [5.736, 9.7, 25.768], [2.231, 4.45, 25.77], [8.686, 4.574, 15.263], [3.416, 0.399, 17.559], [7.484, 9.381, 23.95], [4.938, 9.005, 19.482], [0.58, 1.863, 21.632], [9.242, 2.682, 22.109], [5.726, 1.644, 25.719], [6.413, 9.617, 16.712], [2.229, 6.892, 25.708], [0.384, 8.834, 21.384], [5.731, 6.895, 25.711], [3.98, 5.6, 25.339], [4.248, 9.226, 21.351], [3.978, 4.126, 23.951], [9.229, 9.699, 25.771], [9.233, 1.642, 25.719], [6.506, 10.064, 18.678], [3.018, 5.997, 19.57], [6.785, 3.267, 18.176], [2.228, 1.64, 25.722], [7.375, 1.953, 21.534], [5.728, 4.454, 25.765], [3.947, 2.071, 21.537], [7.45, 3.301, 20.113], [5.088, 7.363, 15.924], [2.229, 3.009, 24.246], [0.481, 6.851, 23.756], [3.981, 6.852, 23.755], [2.234, 9.698, 25.766], [6.058, 1.38, 18.201], [9.233, 6.893, 25.713], [10.184, 0.155, 21.108], [0.312, 8.043, 19.607], [0.481, 1.6, 23.764], [2.176, 3.042, 22.129], [5.44, 3.49, 16.473], [9.229, 3.012, 24.245], [9.498, 0.506, 19.157], [3.978, 1.601, 23.764], [5.734, 8.264, 24.236], [2.319, 8.431, 21.961], [3.983, 0.347, 25.346], [3.986, 9.38, 23.952], [9.352, 8.0, 22.111], [10.2, 3.585, 17.986], [0.481, 4.127, 23.954], [7.718, 7.194, 17.647], [3.343, 3.026, 11.83], [7.646, 0.454, 20.263], [3.373, 6.798, 12.896], [1.271, 0.047, 11.935], [2.915, 8.146, 17.573], [5.881, 3.094, 12.646], [9.606, 0.562, 15.602], [1.188, 5.574, 21.252], [6.992, 7.82, 15.931], [3.637, 4.547, 18.493], [1.858, 3.239, 17.787], [4.923, 0.953, 15.511], [6.825, 5.966, 21.158], [6.717, 0.166, 10.97], [7.052, 5.804, 15.102], [8.58, 9.515, 18.307], [5.14, 0.493, 21.444], [10.279, 5.459, 18.7], [9.679, 6.228, 15.908], [8.248, 4.28, 17.248], [0.793, 3.324, 12.075], [4.99, 0.983, 11.345], [9.576, 7.406, 12.872], [2.569, 0.852, 14.158], [2.008, 3.722, 14.784], [0.198, 7.459, 14.634], [0.287, 8.319, 16.602], [1.878, 6.589, 14.357], [9.694, 7.311, 17.929]]}, "structure_after_r2SCAN": {"cell_angstrom": [10.5, 10.5, 31.0], "elements": "O O O Si O Si O Si O O O Si Si O Si O Si O O Si O O O Si Si O O O Si Si O Si O Si O Si O Si O Si O O Si O Si O O O O Si O O O O O O O O O O Si O Si O Si O O O O O Si O O O O O Hf O Hf Hf Hf Hf O O O O Hf O O Hf O O Hf O O Hf O O Hf O O O Hf O O O O Hf O Hf Hf O O O Hf O Hf O Hf O Hf O O Hf O O O O O O O O O O Hf Hf O Hf O Hf O O Hf O O O O Zr O Ra O Ra Ra Zr Zr O Ra Ra Zr O O O O O O O O O O Ra Zr O O Zr", "tags": "000101100101110000010110110111000110101010011011010010101100001101010001111121112211212122222212221121112121221222111212111222212112112122122112111111111111111111111111111111", "positions_angstrom": [[5.747, 2.725, 7.573], [1.735, 3.892, 5.604], [0.318, 4.396, 7.751], [6.441, 2.891, 9.013], [6.294, 5.914, 7.433], [4.862, 2.672, 11.451], [1.872, 4.007, 9.71], [0.259, 4.372, 6.123], [9.318, 0.576, 5.342], [2.335, 5.588, 11.692], [5.131, 6.697, 5.337], [8.569, 8.615, 12.671], [0.636, 4.954, 9.23], [3.108, 8.853, 12.974], [8.843, 1.992, 6.003], [10.344, 5.91, 5.72], [7.461, 5.685, 8.535], [9.013, 8.357, 5.982], [1.593, 8.544, 7.706], [6.187, 7.562, 10.75], [6.5, 4.325, 5.382], [5.568, 8.876, 9.819], [7.922, 2.827, 14.36], [5.953, 2.95, 5.984], [1.457, 8.04, 9.234], [8.866, 2.062, 17.75], [3.918, 0.04, 8.569], [9.963, 4.852, 10.38], [9.84, 4.152, 11.886], [4.152, 8.936, 8.921], [9.634, 3.344, 5.513], [9.035, 6.769, 6.184], [1.346, 0.962, 8.375], [2.144, 4.046, 11.303], [9.668, 4.921, 13.277], [6.416, 5.857, 5.803], [0.358, 8.844, 10.08], [2.049, 9.017, 6.224], [7.067, 1.478, 9.524], [10.226, 0.905, 8.406], [7.076, 6.576, 9.835], [4.352, 7.884, 7.676], [3.193, 3.701, 6.332], [1.095, 6.492, 9.137], [7.466, 2.576, 12.856], [0.735, 9.336, 5.366], [2.952, 8.346, 9.838], [5.06, 6.935, 11.616], [9.304, 1.963, 7.572], [0.044, 10.167, 10.98], [8.743, 6.346, 7.757], [9.842, 10.011, 7.679], [8.06, 8.88, 14.178], [4.4, 3.028, 5.419], [7.206, 8.544, 11.627], [3.531, 5.275, 6.813], [5.283, 3.353, 10.042], [0.732, 9.403, 13.982], [7.236, 1.981, 5.667], [2.794, 10.474, 6.331], [9.833, 9.723, 6.079], [7.792, 6.409, 5.229], [2.04, 10.066, 13.232], [8.55, 3.145, 11.774], [3.943, 6.858, 6.439], [9.925, 0.823, 9.984], [7.516, 4.09, 8.852], [9.222, 9.914, 11.897], [2.828, 7.73, 5.626], [3.059, 2.506, 7.454], [2.815, 0.906, 7.684], [7.302, 0.973, 12.594], [4.201, 5.193, 13.758], [5.617, 4.739, 18.516], [0.259, 2.656, 19.589], [3.412, 5.364, 16.542], [0.459, 5.561, 25.08], [5.588, 8.136, 21.848], [5.117, 5.244, 15.456], [2.364, 1.407, 18.46], [2.21, 8.225, 23.975], [7.458, 5.562, 25.08], [3.811, 2.704, 19.433], [0.687, 0.492, 17.874], [7.46, 6.814, 23.496], [10.342, 3.547, 15.776], [9.208, 8.225, 23.978], [5.663, 3.019, 21.852], [7.457, 4.09, 23.692], [5.706, 2.974, 23.982], [0.458, 9.34, 23.692], [9.207, 4.414, 25.507], [7.46, 0.309, 25.086], [7.456, 1.563, 23.504], [2.421, 0.71, 20.546], [0.459, 0.308, 25.086], [5.713, 9.662, 25.507], [2.208, 4.411, 25.51], [8.698, 4.641, 15.109], [3.434, 0.413, 17.279], [7.461, 9.342, 23.689], [4.948, 9.03, 19.24], [0.537, 1.914, 21.386], [9.176, 2.619, 21.862], [5.703, 1.606, 25.458], [6.381, 9.47, 16.427], [2.207, 6.854, 25.448], [0.41, 8.89, 21.175], [5.708, 6.856, 25.45], [3.957, 5.561, 25.078], [4.267, 9.241, 21.097], [3.955, 4.088, 23.69], [9.206, 9.66, 25.51], [9.21, 1.604, 25.458], [6.583, 9.93, 18.352], [3.052, 5.908, 19.482], [6.806, 3.198, 17.898], [2.206, 1.601, 25.461], [7.287, 1.83, 21.272], [5.706, 4.416, 25.504], [3.935, 2.046, 21.298], [7.4, 3.161, 19.857], [5.155, 7.271, 15.675], [2.206, 2.971, 23.985], [0.458, 6.813, 23.495], [3.959, 6.814, 23.494], [2.211, 9.659, 25.505], [6.205, 1.254, 17.841], [9.211, 6.854, 25.452], [10.226, 0.198, 20.823], [0.321, 8.13, 19.389], [0.458, 1.561, 23.503], [2.176, 3.04, 21.874], [5.5, 3.4, 16.201], [9.206, 2.973, 23.984], [9.497, 0.584, 18.899], [3.955, 1.562, 23.503], [5.711, 8.225, 23.976], [2.329, 8.443, 21.727], [3.961, 0.308, 25.085], [3.963, 9.341, 23.691], [9.38, 8.019, 21.86], [10.232, 3.663, 17.778], [0.458, 4.088, 23.693], [7.661, 7.331, 17.667], [3.364, 3.111, 11.806], [7.67, 0.343, 19.978], [3.381, 6.788, 12.888], [1.356, 0.091, 11.782], [3.07, 8.115, 17.311], [5.941, 3.132, 12.581], [9.68, 0.563, 15.449], [1.038, 5.582, 21.022], [7.112, 7.686, 15.777], [3.63, 4.512, 18.335], [1.896, 3.231, 17.593], [5.049, 0.895, 15.268], [6.572, 5.799, 20.95], [6.669, 0.172, 10.931], [7.0, 5.713, 14.828], [8.712, 9.63, 17.852], [5.216, 0.501, 21.264], [10.304, 5.557, 18.418], [9.27, 6.567, 15.656], [8.25, 4.355, 17.075], [0.815, 3.405, 12.032], [4.968, 1.045, 11.295], [9.623, 7.449, 12.667], [2.57, 0.831, 14.046], [2.154, 3.523, 14.725], [0.208, 7.49, 14.487], [0.438, 8.236, 16.42], [1.882, 6.573, 14.278], [9.706, 7.437, 17.776]]}, "run_times": ["melt and quench of 2 cells with the learned potential PET-MAD, 64 runs (174 atoms): 2,303 to 6,166 s each on 4 vCPUs (AMD EPYC, Intel Xeon).", "r²SCAN relaxation, 127 runs (174 atoms): 258 to 2,136 s each on 16 vCPUs (AMD EPYC, Intel Xeon).", "HSE06 single point, 4 runs (174 atoms): 678 to 1,135 s each on 16 vCPUs (AMD EPYC)."]}